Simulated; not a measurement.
{"formula": "EuInGe2O7", "space_group": "C2", "property": "band gap", "method": {"name": "HSE06, without phonons or spin–orbit coupling", "program": "dft", "known_error": "We have no test on trivalent europium, whose empty 4f level may set the gap, and in our tests on three chalcogenides of divalent europium, whose gaps start from 4f levels, HSE06 was 1 to 1.5 eV narrower than the measured gap."}, "notes": ["The least direct gap is taken within one spin.", "HSE06 with spin–orbit coupling isn't set up here for magnets.", "Spin–orbit coupling, which is left out, splits a partly filled f shell, and may change this gap markedly.", "Coordinates of k are in the reciprocal axes of the conventional cell.", "The remaining notes are on the crystal's structure and ground state.", "r²SCAN puts Eu's filled 4f levels too high, which narrows the gap of a compound of divalent Eu or closes it, and its volume can be 5% too small. It also binds trivalent Eu too weakly, by about 0.6 eV for each Eu atom beyond its usual error, in our test against measurement.", "r²SCAN can choose the wrong magnetic order, or give one to a crystal that really has none."], "caution": "The crystal's structure or ground state is in some doubt; see the notes after the results.", "structure": {"cell": {"a": 6.975, "b": 9.017, "c": 4.871, "beta": 101.04}, "sites": [["Eu", "2a", 0, 0, 0], ["In", "2a", 0, 0.6079, 0], ["Ge", "4c", 0.2241, 0.2913, 0.4143], ["O", "2b", 0, 0.2329, 0.5], ["O", "4c", 0.1083, 0.7996, 0.2713], ["O", "4c", 0.2149, 0.4552, 0.2208], ["O", "4c", 0.2385, 0.6375, 0.7894]], "relaxed_in": "r²SCAN", "starting_structure": "a calculated one from the Alexandria database"}, "values": {"band_gap_eV": 3.55, "gap_type": "indirect, but nearly direct", "valence_top_at": "Γ", "conduction_bottom_at": "zone-boundary point k = (0, 0, 0.5)", "least_direct_gap_eV": 3.57, "least_direct_gap_at": "zone-boundary point k = (0, 0, 0.5)", "band_gap_with_spin_orbit_eV": null}, "ground_state": {"method": "r²SCAN", "program": "dft", "energy_above_hull_meV_per_atom": 19, "band_gap_eV": 0.6, "magnetic_order": "ferromagnetic", "kind_of_order_is_decided_in_this_method": false}, "notes_on_the_results": {"notes": ["Both edges belong to the majority spin.", "The remaining notes are on the crystal's structure and ground state.", "Its Eu has a moment of about 6 μB, which marks it as trivalent, or nearly so. The real trivalent ion has no moment in its ground state, since its orbital moment, which is left out here, cancels its spin. r²SCAN also puts its one empty majority-spin 4f level at or just above the Fermi level, which closes any real gap or makes it far too narrow.", "The magnetic order is undecided, since the lowest states are too close to rank with confidence.", "The gap depends on the order: in r²SCAN and on the same k-points, another state, with opposed spins and no net moment, has a gap that is 0.10 eV wider."]}, "run_times": {"this_property": ["HSE06 single point with band energies (11 atoms, 54 k-points, bands at 6 k-points, spin-polarised): 30 s on 16 vCPUs (AMD EPYC)."]}}